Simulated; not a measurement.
{"material": "amorphous Si₈₈Mg₁₂ oxynitride with 6% N", "family": "silicate glasses and oxynitrides", "design": {"base": "Si", "second": "Mg", "second_percent": 12, "third": null, "third_percent": 0, "fourth": null, "fourth_percent": 0, "nitrogen": 6}, "nominal_atomic_percent": {"Mg": 4.25, "N": 3.88, "O": 60.73, "Si": 31.15}, "method": "One cell of this glass, which learned potentials quenched from the melt and DFT then relaxed. One cell's values scatter about the glass's. Springs kept the hot anions from pairing. So fast a quench leaves more disorder than a real glass has, and the composition may really crystallise or unmix. VASP then calculated the cells in r²SCAN+rVV10 at one k-point, without spin. A cell counts as relaxed if no force is over 0.15 eV/Å. A learned potential proposes how the ions follow a strain or a field, and directions in which it slides are pinned. That can leave one cell's modulus a fifth too high. The moduli are Voigt's averages, an upper bound. Neighbours are counted within 1.32 times the cation's usual distance to its three nearest anions, and their means are over the cations. The mean bond length averages each kind of bond's median. The formation energy is from the elements' crystals and molecules, whose runs had their own cutoff and k-meshes, with no correction. The electrons' responses are plain r²SCAN's. The spectrum is of independent electrons on a finer mesh, with the empty bands raised by HSE06's shift. Tauc's line is fitted where α is 30,000 to 200,000 per cm, and no gap is given where it ends well below the cells' lowest transitions. The index is at 633 nm, from ε∞ in a finite field, with that spectrum's dispersion.", "check_against_measurements": {"summary": "Against measurements on dense films and bulk glasses of oxides and oxynitrides, this method's mean error, and its root-mean-square error in a change, were: density 1% low and 5% (45 cases); Young's modulus 18% low and 21% (29 cases); index 1% high and 3% (34 cases); dielectric constant κ 3% low and 37% (76 cases); Tauc gap 13% low and 23% (31 cases, and 1 with no value). Over amorphous materials of all sorts, they were 1% high and 2% for 50 bond lengths, and 1% high and 13% for 53 coordination numbers. No formation energy or thermal conductivity was compared.", "properties": {"density": {"bar": "met", "least_change_taken_as_resolved": "12%"}, "Young's modulus": {"bar": "missed, with an error in a change of 21% (23% among films), against a bar of 11% and 64% for predicting no change", "least_change_taken_as_resolved": "26%"}, "refractive index": {"bar": "missed, with an error in a change of 4.1% among films, against a bar of 3.5% and 19% for predicting no change", "least_change_taken_as_resolved": "7%"}, "dielectric constant κ": {"bar": "missed, with an error in a change of 37% (45% among films), against a bar of 15% and 90% for predicting no change", "least_change_taken_as_resolved": "57%"}, "Tauc gap": {"bar": "missed, with an error in a change of 23%, against a bar of 9% and 39% for predicting no change", "least_change_taken_as_resolved": "26%"}, "mean bond length": {"bar": "missed, with an error in a change of 2.7% among films, against a bar of 2% and 22% for predicting no change", "least_change_taken_as_resolved": "4%"}, "mean coordination number": {"bar": "missed, with an error in a change of 13% (15% among films), against a bar of 10% and 69% for predicting no change", "least_change_taken_as_resolved": "17%"}}}, "atoms_in_the_cell": {"Mg": 4, "N": 4, "O": 60, "Si": 31}, "density_g_per_cm3": 2.306, "youngs_modulus_gpa": 70.15, "mean_coordination": 4.0, "mean_bond_length_angstrom": 1.684, "formation_energy_ev_per_atom": -2.811, "static_dielectric_constant": 4.576, "refractive_index": 1.51, "tauc_gap_ev": 6.215, "bulk_modulus_gpa": 41.332, "shear_modulus_gpa": 28.818, "electronic_dielectric_constant": 2.252, "hse06_gap_between_levels_at_gamma_ev": 5.276, "failures": [], "structure_from_the_learned_potential": {"cubic_cell_side_angstrom": 11.274, "positions_angstrom": {"Mg": [[2.872, 6.733, 6.345], [6.948, 5.611, 3.919], [4.541, 7.276, 3.627], [2.171, 3.75, 6.446]], "N": [[3.064, 2.485, 8.269], [9.219, 3.505, 1.347], [3.565, 8.645, 4.923], [2.854, 8.899, 11.233]], "O": [[5.503, 9.028, 0.568], [0.581, 9.517, 9.956], [3.143, 7.875, 7.834], [4.805, 9.492, 9.324], [1.299, 2.671, 5.171], [9.499, 3.635, 9.796], [0.804, 7.797, 1.353], [4.603, 7.145, 10.106], [3.597, 4.936, 5.63], [6.226, 4.288, 5.363], [2.664, 6.16, 0.257], [7.835, 4.328, 7.624], [6.305, 7.324, 4.605], [10.055, 7.672, 3.266], [9.363, 2.247, 7.653], [10.195, 9.426, 5.115], [1.536, 10.058, 5.738], [1.014, 7.841, 4.564], [9.568, 8.25, 0.754], [5.698, 0.711, 3.384], [3.28, 7.596, 2.327], [7.789, 1.942, 10.974], [10.332, 6.776, 5.848], [7.242, 10.611, 1.861], [10.352, 4.876, 7.702], [4.052, 10.307, 7.117], [1.408, 11.064, 0.803], [3.237, 0.919, 2.456], [7.815, 9.731, 10.783], [8.621, 11.17, 6.694], [8.16, 10.845, 4.199], [7.03, 2.092, 6.498], [7.55, 7.121, 10.739], [5.838, 9.907, 5.208], [9.504, 8.456, 9.379], [5.909, 0.188, 10.996], [7.289, 0.821, 8.726], [10.179, 2.482, 3.953], [1.286, 0.613, 7.582], [0.713, 1.002, 3.099], [4.29, 2.79, 4.175], [10.357, 5.87, 1.556], [7.668, 5.94, 1.797], [7.873, 1.784, 2.886], [5.042, 5.313, 3.423], [10.904, 9.927, 7.59], [5.362, 5.653, 0.595], [10.963, 0.607, 5.57], [0.152, 7.38, 8.176], [1.341, 5.561, 6.725], [3.725, 0.275, 4.923], [8.67, 4.473, 3.513], [7.43, 4.529, 10.886], [5.667, 8.157, 7.132], [5.287, 3.832, 7.707], [3.938, 4.544, 9.86], [1.849, 9.948, 3.112], [5.388, 2.363, 9.833], [2.586, 0.031, 9.789], [7.991, 8.758, 5.982]], "Si": [[2.02, 9.124, 4.49], [4.435, 8.665, 10.648], [11.188, 6.149, 7.127], [8.535, 3.355, 11.066], [7.222, 0.318, 3.134], [6.429, 8.466, 5.734], [2.393, 7.598, 1.051], [4.365, 8.865, 7.88], [6.924, 5.885, 0.304], [6.604, 10.21, 0.45], [8.103, 1.231, 7.386], [8.751, 10.098, 5.494], [0.251, 1.725, 4.495], [4.668, 4.316, 4.611], [1.814, 0.103, 2.354], [4.081, 5.807, 10.841], [2.486, 0.989, 8.518], [4.393, 3.281, 8.946], [6.58, 1.324, 10.087], [9.282, 3.792, 8.188], [10.571, 7.476, 1.735], [10.672, 7.914, 4.747], [4.22, 1.234, 3.718], [9.02, 2.869, 2.958], [10.969, 8.818, 8.776], [1.833, 10.177, 10.769], [8.628, 8.355, 10.717], [9.058, 5.071, 1.997], [6.603, 3.633, 6.817], [0.475, 10.892, 6.583], [4.247, 10.122, 5.504]]}}, "structure_relaxed_by_dft": {"cubic_cell_side_angstrom": 11.263, "positions_angstrom": {"Mg": [[2.883, 6.741, 6.335], [6.955, 5.611, 3.908], [4.543, 7.261, 3.616], [2.182, 3.761, 6.423]], "N": [[3.051, 2.489, 8.259], [9.222, 3.499, 1.354], [3.571, 8.627, 4.924], [2.852, 8.899, 11.236]], "O": [[5.5, 9.021, 0.592], [0.576, 9.503, 9.949], [3.149, 7.862, 7.845], [4.814, 9.492, 9.331], [1.325, 2.65, 5.168], [9.496, 3.629, 9.79], [0.784, 7.813, 1.345], [4.603, 7.15, 10.106], [3.606, 4.948, 5.609], [6.232, 4.289, 5.35], [2.64, 6.163, 0.243], [7.826, 4.318, 7.625], [6.305, 7.314, 4.602], [10.028, 7.654, 3.26], [9.351, 2.236, 7.649], [10.197, 9.42, 5.102], [1.533, 10.044, 5.709], [1.013, 7.825, 4.535], [9.536, 8.276, 0.755], [5.692, 0.704, 3.365], [3.248, 7.558, 2.342], [7.775, 1.938, 10.972], [10.326, 6.77, 5.843], [7.256, 10.608, 1.859], [10.35, 4.863, 7.686], [4.064, 10.287, 7.114], [1.385, 11.059, 0.801], [3.22, 0.93, 2.457], [7.788, 9.738, 10.751], [8.607, 11.147, 6.701], [8.157, 10.833, 4.202], [7.02, 2.086, 6.484], [7.53, 7.122, 10.735], [5.849, 9.891, 5.215], [9.492, 8.44, 9.369], [5.883, 0.2, 11.006], [7.261, 0.824, 8.723], [10.184, 2.505, 3.968], [1.295, 0.585, 7.57], [0.691, 0.977, 3.106], [4.297, 2.786, 4.172], [10.322, 5.883, 1.516], [7.644, 5.934, 1.803], [7.871, 1.794, 2.914], [5.063, 5.303, 3.399], [10.891, 9.903, 7.574], [5.341, 5.637, 0.591], [10.942, 0.608, 5.574], [0.158, 7.364, 8.174], [1.353, 5.558, 6.709], [3.732, 0.267, 4.918], [8.67, 4.484, 3.513], [7.437, 4.529, 10.89], [5.68, 8.143, 7.143], [5.271, 3.822, 7.681], [3.925, 4.558, 9.829], [1.873, 9.928, 3.09], [5.378, 2.382, 9.828], [2.578, 0.028, 9.784], [8.004, 8.734, 5.98]], "Si": [[2.03, 9.1, 4.469], [4.435, 8.668, 10.654], [11.186, 6.139, 7.117], [8.535, 3.343, 11.062], [7.223, 0.322, 3.137], [6.439, 8.448, 5.741], [2.374, 7.593, 1.053], [4.375, 8.852, 7.89], [6.903, 5.88, 0.304], [6.594, 10.211, 0.457], [8.086, 1.223, 7.385], [8.751, 10.085, 5.494], [0.254, 1.719, 4.499], [4.676, 4.315, 4.593], [1.806, 0.101, 2.35], [4.062, 5.809, 10.824], [2.471, 0.995, 8.518], [4.381, 3.285, 8.932], [6.558, 1.329, 10.088], [9.279, 3.784, 8.181], [10.54, 7.486, 1.722], [10.664, 7.902, 4.735], [4.218, 1.231, 3.712], [9.025, 2.874, 2.967], [10.957, 8.803, 8.767], [1.824, 10.167, 10.763], [8.602, 8.361, 10.698], [9.043, 5.07, 1.985], [6.597, 3.629, 6.807], [0.474, 10.867, 6.567], [4.255, 10.104, 5.501]]}}, "run_times": ["melt and quench on the learned potential PET-MAD-S 1.6 (with VASP's single points, to correct its pressure), 6 runs (99 to 102 atoms): 6,789 to 7,470 s each on 4 vCPUs (AMD EPYC).", "r²SCAN+rVV10 relaxation in VASP, 6 runs (99 to 102 atoms): 205 to 809 s each on 16 vCPUs (AMD EPYC, Intel Xeon).", "r²SCAN response to a field in VASP, 4 runs (99 to 102 atoms): 1,165 to 1,761 s each on 16 vCPUs (AMD EPYC).", "r²SCAN response to a field in VASP (again, by damped steps, as the Born charges had missed their sum rule), 3 runs (99 to 101 atoms): 1,643 to 2,601 s each on 16 vCPUs (AMD EPYC).", "r²SCAN+rVV10 force constants in VASP, 4 runs (99 to 102 atoms): 596 to 728 s each on 16 vCPUs (AMD EPYC).", "r²SCAN+rVV10 elastic constants in VASP, 6 runs (99 to 102 atoms): 736 to 1,364 s each on 16 vCPUs (AMD EPYC, Intel Xeon).", "HSE06 levels in VASP, 4 runs (99 to 102 atoms): 162 to 194 s each on 16 vCPUs (AMD EPYC, Intel Xeon).", "r²SCAN optical spectrum in VASP, 4 runs (99 to 102 atoms): 315 to 796 s each on 16 vCPUs (AMD EPYC, Intel Xeon)."]}